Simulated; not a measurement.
{"formula": "LaSc4Cu5", "space_group": "P4/mmm", "property": "plasma frequency and Fermi velocity", "method": {"name": "r²SCAN", "program": "The DFT code and BoltzTraP2 26.3.1", "known_error": "In our tests on 28 metals, its plasma frequencies missed the measured ones by 13% in the median and were mostly too high, most of all in the magnets Fe and FeSn, at 1.7 and 2.6 times the measured."}, "notes": ["BoltzTraP2 interpolated the bands from 759 irreducible k-points. The sums over the Fermi surface are at 300 K, without spin–orbit coupling. The plasma frequency is Drude's, unscreened. All electrons are taken to have one mean free path λ, which isn't calculated. Correlations that make electrons heavier are left out."], "values": {"plasma_frequency_eV": 4.71, "rms_fermi_velocity_1e5_m_per_s": 5.01, "resistivity_times_mean_free_path_1e-16_ohm_m2": 11.4, "lowest_plasma_frequency_eV": 3.07, "highest_plasma_frequency_eV": 5.35, "resistivity_times_mean_free_path_along_best_axis_1e-16_ohm_m2": 9.06, "resistivity_times_mean_free_path_along_worst_axis_1e-16_ohm_m2": 24.0}, "structure": {"cell": {"a": 3.283, "c": 16.83}, "sites": [["La", "1a", 0, 0, 0], ["Sc", "2g", 0, 0, 0.2153], ["Sc", "2g", 0, 0, 0.4049], ["Cu", "1d", 0.5, 0.5, 0.5], ["Cu", "2h", 0.5, 0.5, 0.1294], ["Cu", "2h", 0.5, 0.5, 0.3081]], "relaxed_in": "r²SCAN", "starting_structure": "a calculated one from the Alexandria database"}, "ground_state": {"method": "r²SCAN", "program": "dft", "energy_above_hull_meV_per_atom": 23, "magnetic_order": "none"}, "notes_on_the_results": {"notes": ["The plasma frequency is 5.35 eV in the ab plane and 3.07 along c, with a root mean square of 4.71. On their own k-mesh, these sums have 0.61 states per eV and atom at the Fermi level.", "The resistivity times λ is 9.06 × 10⁻¹⁶ Ω m² in the ab plane and 24.0 along c, with a harmonic mean of 11.4."]}, "run_times": {"this_property": ["r²SCAN single point with band energies (10 atoms, 288 k-points, bands at 56 k-points): 23 s on 4 vCPUs (AMD EPYC).", "r²SCAN single point with band energies, 6 runs (10 atoms, 288 k-points): from 13 s (bands at 128 k-points) to 26 s (bands at 759 k-points) on 16 vCPUs (AMD EPYC), summing to 2.0 min.", "BoltzTraP2, band interpolation and Boltzmann transport, 4 runs (10 atoms, 9 bands): from 6 s (56 irreducible k-points) to 11 s (759 irreducible k-points) on 4 vCPUs (AMD EPYC), summing to 30 s.", "Together these used 35 vCPU-minutes."]}}